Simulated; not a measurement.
{"material": "amorphous Sr₀.₆Zr₀.₄O₁.₀₂N₀.₂₅ on GaN", "family": "amorphous insulators on GaN and silicon carbide", "design": {"channel": "GaN", "host": "Sr", "guest": "Zr", "share": 0.4, "nitrogen": 0.2}, "what": "one periodic stack of amorphous Sr₀.₆Zr₀.₄O₁.₀₂N₀.₂₅ and GaN(0001), with two interfaces", "formula": "Ga120Sr29Zr19H18N134O55", "method": "Quenched from the melt with the learned potential PET-MAD, and partly relaxed in r²SCAN with the channel's inner planes held. The barriers use this stack's line-up, HSE06 edges for the channel, and dielectric-dependent PBE0 edges for the vibrating glass. The channel is two mirrored halves, whose backs are capped with hydrogen and face each other across a gap.", "check_against_measurements": {"summary": "Barriers for holes were compared with 18 photoemission values from three groups, mostly of simple oxides on GaN. A change of insulator within one group's values was 0.63 eV off, against 1.03 eV for predicting no change, but among the metal oxides alone it was hardly better than predicting no change. Barriers for electrons failed the same check (1.6 eV off, no better than no change), and oxynitrides, the interface's own dipole and the other properties are unchecked.", "properties": {"barrier for holes": {"bar": "missed, with an error in a change of 0.63 eV, where 0.5 was allowed and predicting no change gives 1.03", "least_change_taken_as_resolved": "0.65 eV"}}, "failed": {"barrier for electrons": "an error in a change of 1.63 eV, against a bar of 0.50 and 1.60 for predicting no change"}}, "known_limit": "Against 12 measured cases on GaN and SiC, ten of this method's conduction edges were within about 0.8 eV, as often high as low. MgO's was about 3 eV too low, and that of an oxide of Al and Ti 1.5 eV too high. So a change in the barrier for electrons between insulators was no better than predicting none.", "caveats": ["By our own rule, a cell is partly crystallised if its cations' strongest Bragg peak is over half a perfect crystal's. Glassy ones have 0.15 to 0.4 of it, and some lie between.", "The hybrid's gaps of these glasses can miss those of real films by about 2 eV either way. Silica's is 9.9 eV against a measured 8.9 (Afanas'ev and Stesmans, 2000), and MgO's barriers on GaN are 2.3 eV for holes and 0.1 for electrons, against a measured 1.2 and 2.8 (Supardan and colleagues, 2019)."], "quench_ps": 13.8, "partly_crystallised": false, "strongest_bragg_peak_of_the_cations": 0.225, "barriers_ev": {"electrons": 0.561, "holes": 0.101}, "r2scan_gap_at_one_k_point_ev": 1.206, "largest_force_left_ev_angstrom": 0.171, "structure_from_learned_potential": {"lattice_angstrom": [[9.567, 5.524, 0.0], [-9.567, 5.524, 0.0], [0.0, 0.0, 50.613]], "sites_fractional": [["Ga", 0.998, 0.4914, 0.5536], ["Ga", 0.1588, 0.8267, 0.5559], ["Ga", 0.0093, 0.0051, 0.5564], ["Ga", 0.1677, 0.3361, 0.5539], ["Ga", 0.338, 0.6688, 0.5422], ["Ga", 0.3416, 0.1642, 0.5556], ["Ga", 0.5006, 0.5088, 0.5583], ["Ga", 0.6684, 0.8353, 0.5433], ["Ga", 0.4862, 0.9856, 0.5542], ["Ga", 0.6689, 0.3396, 0.5581], ["Ga", 0.8332, 0.6741, 0.5522], ["Ga", 0.8334, 0.1625, 0.5609], ["N", 0.1662, 0.6633, 0.5411], ["N", 0.3249, 0.9912, 0.5412], ["N", 0.1743, 0.1703, 0.5427], ["N", 0.3359, 0.4998, 0.5407], ["N", 0.5035, 0.8354, 0.5371], ["N", 0.5037, 0.3414, 0.5438], ["N", 0.6626, 0.6646, 0.5403], ["N", 0.8384, 0.0017, 0.5423], ["N", 0.6624, 0.1638, 0.5456], ["N", 0.835, 0.5033, 0.5422], ["N", 0.0015, 0.8384, 0.5412], ["N", 0.9944, 0.3246, 0.5418], ["Ga", 0.1623, 0.6667, 0.5019], ["Ga", 0.3317, 0.9991, 0.5032], ["Ga", 0.1684, 0.1665, 0.5039], ["Ga", 0.3339, 0.4955, 0.5019], ["Ga", 0.501, 0.8365, 0.4991], ["Ga", 0.501, 0.3341, 0.5046], ["Ga", 0.6655, 0.6627, 0.5017], ["Ga", 0.8389, 0.0054, 0.5028], ["Ga", 0.6674, 0.1674, 0.5053], ["Ga", 0.8324, 0.4991, 0.5035], ["Ga", 0.0009, 0.8352, 0.5031], ["Ga", 0.9987, 0.3314, 0.5035], ["N", 0.0, 0.5, 0.4904], ["N", 0.1667, 0.8333, 0.4904], ["N", 0.0, 0.0, 0.4904], ["N", 0.1667, 0.3333, 0.4904], ["N", 0.3333, 0.6667, 0.4904], ["N", 0.3333, 0.1667, 0.4904], ["N", 0.5, 0.5, 0.4904], ["N", 0.6667, 0.8333, 0.4904], ["N", 0.5, 0.0, 0.4904], ["N", 0.6667, 0.3333, 0.4904], ["N", 0.8333, 0.6667, 0.4904], ["N", 0.8333, 0.1667, 0.4904], ["Ga", 0.0, 0.5, 0.4517], ["Ga", 0.1667, 0.8333, 0.4517], ["Ga", 0.0, 0.0, 0.4517], ["Ga", 0.1667, 0.3333, 0.4517], ["Ga", 0.3333, 0.6667, 0.4517], ["Ga", 0.3333, 0.1667, 0.4517], ["Ga", 0.5, 0.5, 0.4517], ["Ga", 0.6667, 0.8333, 0.4517], ["Ga", 0.5, 0.0, 0.4517], ["Ga", 0.6667, 0.3333, 0.4517], ["Ga", 0.8333, 0.6667, 0.4517], ["Ga", 0.8333, 0.1667, 0.4517], ["N", 0.1667, 0.6667, 0.4391], ["N", 0.3333, 1.0, 0.4391], ["N", 0.1667, 0.1667, 0.4391], ["N", 0.3333, 0.5, 0.4391], ["N", 0.5, 0.8333, 0.4391], ["N", 0.5, 0.3333, 0.4391], ["N", 0.6667, 0.6667, 0.4391], ["N", 0.8333, 1.0, 0.4391], ["N", 0.6667, 0.1667, 0.4391], ["N", 0.8333, 0.5, 0.4391], ["N", 0.0, 0.8333, 0.4391], ["N", 1.0, 0.3333, 0.4391], ["Ga", 0.1667, 0.6667, 0.4004], ["Ga", 0.3333, 1.0, 0.4004], ["Ga", 0.1667, 0.1667, 0.4004], ["Ga", 0.3333, 0.5, 0.4004], ["Ga", 0.5, 0.8333, 0.4004], ["Ga", 0.5, 0.3333, 0.4004], ["Ga", 0.6667, 0.6667, 0.4004], ["Ga", 0.8333, 1.0, 0.4004], ["Ga", 0.6667, 0.1667, 0.4004], ["Ga", 0.8333, 0.5, 0.4004], ["Ga", 0.0, 0.8333, 0.4004], ["Ga", 1.0, 0.3333, 0.4004], ["N", 0.0, 0.5, 0.3878], ["N", 0.1667, 0.8333, 0.3878], ["N", 0.0, 0.0, 0.3878], ["N", 0.1667, 0.3333, 0.3878], ["N", 0.3333, 0.6667, 0.3878], ["N", 0.3333, 0.1667, 0.3878], ["N", 0.5, 0.5, 0.3878], ["N", 0.6667, 0.8333, 0.3878], ["N", 0.5, 0.0, 0.3878], ["N", 0.6667, 0.3333, 0.3878], ["N", 0.8333, 0.6667, 0.3878], ["N", 0.8333, 0.1667, 0.3878], ["Ga", 0.0, 0.5, 0.3491], ["Ga", 0.1667, 0.8333, 0.3491], ["Ga", 0.0, 0.0, 0.3491], ["Ga", 0.1667, 0.3333, 0.3491], ["Ga", 0.3333, 0.6667, 0.3491], ["Ga", 0.3333, 0.1667, 0.3491], ["Ga", 0.5, 0.5, 0.3491], ["Ga", 0.6667, 0.8333, 0.3491], ["Ga", 0.5, 0.0, 0.3491], ["Ga", 0.6667, 0.3333, 0.3491], ["Ga", 0.8333, 0.6667, 0.3491], ["Ga", 0.8333, 0.1667, 0.3491], ["N", 0.1667, 0.6667, 0.3365], ["N", 0.3333, 1.0, 0.3365], ["N", 0.1667, 0.1667, 0.3365], ["N", 0.3333, 0.5, 0.3365], ["N", 0.5, 0.8333, 0.3365], ["N", 0.5, 0.3333, 0.3365], ["N", 0.6667, 0.6667, 0.3365], ["N", 0.8333, 1.0, 0.3365], ["N", 0.6667, 0.1667, 0.3365], ["N", 0.8333, 0.5, 0.3365], ["N", 0.0, 0.8333, 0.3365], ["N", 1.0, 0.3333, 0.3365], ["H", 0.3333, 1.0, 0.3163], ["H", 0.1667, 0.1667, 0.3163], ["H", 0.3333, 0.5, 0.3163], ["H", 0.5, 0.8333, 0.3163], ["H", 0.6667, 0.6667, 0.3163], ["H", 0.6667, 0.1667, 0.3163], ["H", 0.8333, 0.5, 0.3163], ["H", 0.0, 0.8333, 0.3163], ["H", 1.0, 0.3333, 0.3163], ["Ga", 0.0141, 0.5068, 0.9978], ["Ga", 0.1629, 0.8351, 0.9997], ["Ga", 0.0077, 0.0076, 0.999], ["Ga", 0.1641, 0.3299, 0.0009], ["Ga", 0.3396, 0.688, 0.9984], ["Ga", 0.3555, 0.166, 0.0043], ["Ga", 0.4906, 0.4952, 0.9988], ["Ga", 0.6706, 0.8366, 0.9987], ["Ga", 0.5007, 0.0212, 0.0017], ["Ga", 0.6478, 0.3137, 0.9996], ["Ga", 0.8256, 0.6557, 0.9991], ["Ga", 0.8361, 0.1693, 0.9984], ["N", 0.1693, 0.6733, 0.0127], ["N", 0.3257, 0.9905, 0.0156], ["N", 0.1798, 0.1687, 0.0123], ["N", 0.3299, 0.5089, 0.0108], ["N", 0.5085, 0.8484, 0.0112], ["N", 0.504, 0.3436, 0.0152], ["N", 0.6624, 0.6649, 0.0112], ["N", 0.8381, 0.0029, 0.0113], ["N", 0.6768, 0.1691, 0.0146], ["N", 0.8311, 0.4902, 0.0093], ["N", 0.9919, 0.8297, 0.0109], ["N", 0.0003, 0.3351, 0.0123], ["Ga", 0.1672, 0.6674, 0.0511], ["Ga", 0.3319, 0.9977, 0.0531], ["Ga", 0.168, 0.1668, 0.0514], ["Ga", 0.3332, 0.5017, 0.0504], ["Ga", 0.5014, 0.8353, 0.0507], ["Ga", 0.5015, 0.3358, 0.0527], ["Ga", 0.666, 0.6662, 0.0506], ["Ga", 0.8337, 0.0007, 0.0505], ["Ga", 0.6688, 0.1672, 0.0521], ["Ga", 0.8331, 0.4977, 0.05], ["Ga", 0.9989, 0.8329, 0.0506], ["Ga", 0.9991, 0.3336, 0.0509], ["N", 0.0, 0.5, 0.064], ["N", 0.1667, 0.8333, 0.064], ["N", 0.0, 0.0, 0.064], ["N", 0.1667, 0.3333, 0.064], ["N", 0.3333, 0.6667, 0.064], ["N", 0.3333, 0.1667, 0.064], ["N", 0.5, 0.5, 0.064], ["N", 0.6667, 0.8333, 0.064], ["N", 0.5, 0.0, 0.064], ["N", 0.6667, 0.3333, 0.064], ["N", 0.8333, 0.6667, 0.064], ["N", 0.8333, 0.1667, 0.064], ["Ga", 0.0, 0.5, 0.1026], ["Ga", 0.1667, 0.8333, 0.1026], ["Ga", 0.0, 0.0, 0.1026], ["Ga", 0.1667, 0.3333, 0.1026], ["Ga", 0.3333, 0.6667, 0.1026], ["Ga", 0.3333, 0.1667, 0.1026], ["Ga", 0.5, 0.5, 0.1026], ["Ga", 0.6667, 0.8333, 0.1026], ["Ga", 0.5, 0.0, 0.1026], ["Ga", 0.6667, 0.3333, 0.1026], ["Ga", 0.8333, 0.6667, 0.1026], ["Ga", 0.8333, 0.1667, 0.1026], ["N", 0.1667, 0.6667, 0.1153], ["N", 0.3333, 1.0, 0.1153], ["N", 0.1667, 0.1667, 0.1153], ["N", 0.3333, 0.5, 0.1153], ["N", 0.5, 0.8333, 0.1153], ["N", 0.5, 0.3333, 0.1153], ["N", 0.6667, 0.6667, 0.1153], ["N", 0.8333, 1.0, 0.1153], ["N", 0.6667, 0.1667, 0.1153], ["N", 0.8333, 0.5, 0.1153], ["N", 0.0, 0.8333, 0.1153], ["N", 1.0, 0.3333, 0.1153], ["Ga", 0.1667, 0.6667, 0.1539], ["Ga", 0.3333, 1.0, 0.1539], ["Ga", 0.1667, 0.1667, 0.1539], ["Ga", 0.3333, 0.5, 0.1539], ["Ga", 0.5, 0.8333, 0.1539], ["Ga", 0.5, 0.3333, 0.1539], ["Ga", 0.6667, 0.6667, 0.1539], ["Ga", 0.8333, 1.0, 0.1539], ["Ga", 0.6667, 0.1667, 0.1539], ["Ga", 0.8333, 0.5, 0.1539], ["Ga", 0.0, 0.8333, 0.1539], ["Ga", 1.0, 0.3333, 0.1539], ["N", 0.0, 0.5, 0.1666], ["N", 0.1667, 0.8333, 0.1666], ["N", 0.0, 0.0, 0.1666], ["N", 0.1667, 0.3333, 0.1666], ["N", 0.3333, 0.6667, 0.1666], ["N", 0.3333, 0.1667, 0.1666], ["N", 0.5, 0.5, 0.1666], ["N", 0.6667, 0.8333, 0.1666], ["N", 0.5, 0.0, 0.1666], ["N", 0.6667, 0.3333, 0.1666], ["N", 0.8333, 0.6667, 0.1666], ["N", 0.8333, 0.1667, 0.1666], ["Ga", 0.0, 0.5, 0.2053], ["Ga", 0.1667, 0.8333, 0.2053], ["Ga", 0.0, 0.0, 0.2053], ["Ga", 0.1667, 0.3333, 0.2053], ["Ga", 0.3333, 0.6667, 0.2053], ["Ga", 0.3333, 0.1667, 0.2053], ["Ga", 0.5, 0.5, 0.2053], ["Ga", 0.6667, 0.8333, 0.2053], ["Ga", 0.5, 0.0, 0.2053], ["Ga", 0.6667, 0.3333, 0.2053], ["Ga", 0.8333, 0.6667, 0.2053], ["Ga", 0.8333, 0.1667, 0.2053], ["N", 0.1667, 0.6667, 0.2179], ["N", 0.3333, 1.0, 0.2179], ["N", 0.1667, 0.1667, 0.2179], ["N", 0.3333, 0.5, 0.2179], ["N", 0.5, 0.8333, 0.2179], ["N", 0.5, 0.3333, 0.2179], ["N", 0.6667, 0.6667, 0.2179], ["N", 0.8333, 1.0, 0.2179], ["N", 0.6667, 0.1667, 0.2179], ["N", 0.8333, 0.5, 0.2179], ["N", 0.0, 0.8333, 0.2179], ["N", 1.0, 0.3333, 0.2179], ["H", 0.3333, 1.0, 0.2381], ["H", 0.1667, 0.1667, 0.2381], ["H", 0.3333, 0.5, 0.2381], ["H", 0.5, 0.8333, 0.2381], ["H", 0.6667, 0.6667, 0.2381], ["H", 0.6667, 0.1667, 0.2381], ["H", 0.8333, 0.5, 0.2381], ["H", 0.0, 0.8333, 0.2381], ["H", 1.0, 0.3333, 0.2381], ["O", 0.0813, 0.2205, 0.8614], ["O", 0.132, 0.2977, 0.9652], ["O", 0.0014, 0.4921, 0.59], ["Zr", 0.5269, 0.172, 0.6773], ["Sr", 0.5226, 0.1703, 0.8216], ["Sr", 0.5741, 0.9808, 0.9446], ["N", 0.2341, 0.5109, 0.7304], ["O", 0.3882, 0.1524, 0.7741], ["Sr", 0.7766, 0.3468, 0.7424], ["O", 0.5873, 0.3637, 0.6635], ["O", 0.1171, 0.6878, 0.6937], ["N", 0.008, 0.457, 0.8614], ["Sr", 0.5929, 0.0905, 0.6104], ["Sr", 0.8418, 0.4151, 0.9426], ["N", 0.9412, 0.6044, 0.8107], ["O", 0.0332, 0.362, 0.8009], ["O", 0.1788, 0.3697, 0.5895], ["Sr", 0.2297, 0.339, 0.8252], ["Zr", 0.631, 0.6318, 0.9465], ["N", 0.5, 0.1637, 0.9746], ["O", 0.2165, 0.8088, 0.7575], ["Zr", 0.2053, 0.7487, 0.9362], ["O", 0.9387, 0.7537, 0.7427], ["N", 0.4316, 0.2081, 0.7074], ["Sr", 0.7646, 0.8682, 0.6046], ["O", 0.2125, 0.2008, 0.6334], ["O", 0.9369, 0.0072, 0.9106], ["Sr", 0.2704, 0.5054, 0.946], ["Sr", 0.1975, 0.9823, 0.6186], ["Sr", 0.7699, 0.0087, 0.7263], ["O", 0.8194, 0.6923, 0.5881], ["O", 0.6984, 0.3804, 0.5946], ["O", 0.6636, 0.0928, 0.8905], ["Zr", 0.4581, 0.0172, 0.8815], ["N", 0.3503, 0.914, 0.9141], ["O", 0.0281, 0.039, 0.963], ["Sr", 0.3075, 0.2108, 0.9492], ["Sr", 0.3947, 0.8278, 0.6696], ["Sr", 0.0475, 0.5017, 0.6613], ["N", 0.9376, 0.9832, 0.6866], ["O", 0.1881, 0.2787, 0.9148], ["O", 0.7973, 0.6221, 0.9611], ["Sr", 0.9279, 0.7518, 0.691], ["Zr", 0.8054, 0.3037, 0.8806], ["Sr", 0.1593, 0.0771, 0.8825], ["N", 0.6754, 0.4539, 0.772], ["O", 0.4178, 0.0402, 0.6481], ["O", 0.6465, 0.7618, 0.7385], ["O", 0.0623, 0.5418, 0.9618], ["Zr", 0.4539, 0.3507, 0.7736], ["N", 0.8385, 0.1272, 0.5971], ["O", 0.1641, 0.858, 0.9632], ["O", 0.0249, 0.0223, 0.593], ["Zr", 0.4444, 0.6284, 0.7223], ["Zr", 0.0244, 0.7154, 0.7758], ["O", 0.7402, 0.6762, 0.8411], ["O", 0.0363, 0.7084, 0.9126], ["Sr", 0.4752, 0.6145, 0.6405], ["O", 0.8956, 0.9911, 0.8237], ["O", 0.1115, 0.7723, 0.5906], ["O", 0.4012, 0.7928, 0.7173], ["O", 0.3847, 0.1427, 0.5896], ["Zr", 0.9844, 0.169, 0.9367], ["Zr", 0.7275, 0.6421, 0.7508], ["O", 0.7956, 0.7232, 0.7883], ["Sr", 0.7956, 0.0531, 0.6618], ["Zr", 0.922, 0.4172, 0.8261], ["Zr", 0.1329, 0.388, 0.8858], ["Sr", 0.1518, 0.2055, 0.6799], ["O", 0.0282, 0.8538, 0.8583], ["O", 0.2371, 0.5957, 0.9047], ["O", 0.7372, 0.536, 0.7143], ["O", 0.7806, 0.2041, 0.8369], ["Sr", 0.8232, 0.109, 0.7943], ["Zr", 0.1829, 0.665, 0.7286], ["Zr", 0.5412, 0.4284, 0.7006], ["O", 0.4988, 0.5486, 0.5934], ["O", 0.0168, 0.5292, 0.7542], ["O", 0.3331, 0.4719, 0.8648], ["Sr", 0.8434, 0.0454, 0.8678], ["O", 0.6072, 0.8599, 0.6393], ["N", 0.4665, 0.5536, 0.6876], ["O", 0.4088, 0.859, 0.8569], ["O", 0.4955, 0.4832, 0.7397], ["O", 0.6244, 0.6355, 0.9068], ["O", 0.2708, 0.6313, 0.643], ["O", 0.2537, 0.3246, 0.7759], ["O", 0.487, 0.3946, 0.8132], ["Sr", 0.2509, 0.6528, 0.599], ["O", 0.009, 0.2688, 0.6489], ["O", 0.822, 0.1657, 0.9608], ["N", 0.9801, 0.1884, 0.75], ["O", 0.6588, 0.1126, 0.6919], ["O", 0.4466, 0.8924, 0.5857], ["Sr", 0.5234, 0.4053, 0.8707], ["O", 0.3582, 0.7422, 0.962], ["Zr", 0.9318, 0.8387, 0.8239], ["Sr", 0.4688, 0.3366, 0.6173], ["Sr", 0.1288, 0.0657, 0.7595], ["Zr", 0.1087, 0.3764, 0.7617], ["O", 0.6647, 0.8172, 0.961], ["Sr", 0.442, 0.0145, 0.744], ["Zr", 0.0543, 0.2156, 0.6132], ["O", 0.9254, 0.6127, 0.6416], ["O", 0.0793, 0.8998, 0.7942], ["Zr", 0.717, 0.5344, 0.8117], ["O", 0.7342, 0.4132, 0.8982], ["O", 0.669, 0.1101, 0.7601], ["O", 0.7183, 0.3976, 0.8392], ["Sr", 0.4597, 0.696, 0.8816], ["Sr", 0.1576, 0.7207, 0.8694], ["N", 0.4665, 0.4678, 0.9612], ["Sr", 0.9626, 0.8414, 0.9403], ["Sr", 0.8368, 0.6572, 0.8837], ["N", 0.4042, 0.1513, 0.8647], ["Zr", 0.89, 0.5748, 0.6047], ["N", 0.9371, 0.2904, 0.9077]]}, "structure_after_r2scan": {"lattice_angstrom": [[9.567, 5.524, 0.0], [-9.567, 5.524, 0.0], [0.0, 0.0, 50.613]], "sites_fractional": [["Ga", 0.9949, 0.4888, 0.5531], ["Ga", 0.1553, 0.8194, 0.5567], ["Ga", 0.0086, 0.0044, 0.5562], ["Ga", 0.1685, 0.339, 0.5544], ["Ga", 0.3494, 0.6906, 0.55], ["Ga", 0.3394, 0.1594, 0.5561], ["Ga", 0.4979, 0.5068, 0.5591], ["Ga", 0.6731, 0.8366, 0.544], ["Ga", 0.4836, 0.9826, 0.5521], ["Ga", 0.6659, 0.3371, 0.5583], ["Ga", 0.8321, 0.6724, 0.5524], ["Ga", 0.8296, 0.1577, 0.5618], ["N", 0.1655, 0.6607, 0.5416], ["N", 0.3212, 0.9873, 0.541], ["N", 0.1752, 0.1718, 0.5432], ["N", 0.3366, 0.5105, 0.5428], ["N", 0.5131, 0.8416, 0.536], ["N", 0.5001, 0.338, 0.5442], ["N", 0.6615, 0.6631, 0.5408], ["N", 0.8415, 0.0033, 0.542], ["N", 0.6596, 0.1614, 0.546], ["N", 0.8323, 0.5012, 0.5421], ["N", 0.0011, 0.8368, 0.5415], ["N", 0.9927, 0.3218, 0.5421], ["Ga", 0.1653, 0.6664, 0.503], ["Ga", 0.3306, 0.9985, 0.503], ["Ga", 0.1687, 0.1674, 0.5042], ["Ga", 0.3343, 0.5006, 0.5037], ["Ga", 0.4999, 0.8343, 0.4991], ["Ga", 0.5003, 0.3341, 0.5049], ["Ga", 0.6651, 0.6627, 0.502], ["Ga", 0.8386, 0.0051, 0.5028], ["Ga", 0.667, 0.1669, 0.5052], ["Ga", 0.8326, 0.4992, 0.5034], ["Ga", 0.0014, 0.835, 0.5033], ["Ga", 0.9987, 0.331, 0.5038], ["N", 0.0, 0.5, 0.4904], ["N", 0.1667, 0.8333, 0.4904], ["N", 0.0, 0.0, 0.4904], ["N", 0.1667, 0.3333, 0.4904], ["N", 0.3333, 0.6667, 0.4904], ["N", 0.3333, 0.1667, 0.4904], ["N", 0.5, 0.5, 0.4904], ["N", 0.6667, 0.8333, 0.4904], ["N", 0.5, 0.0, 0.4904], ["N", 0.6667, 0.3333, 0.4904], ["N", 0.8333, 0.6667, 0.4904], ["N", 0.8333, 0.1667, 0.4904], ["Ga", 0.0, 0.5, 0.4517], ["Ga", 0.1667, 0.8333, 0.4517], ["Ga", 0.0, 0.0, 0.4517], ["Ga", 0.1667, 0.3333, 0.4517], ["Ga", 0.3333, 0.6667, 0.4517], ["Ga", 0.3333, 0.1667, 0.4517], ["Ga", 0.5, 0.5, 0.4517], ["Ga", 0.6667, 0.8333, 0.4517], ["Ga", 0.5, 0.0, 0.4517], ["Ga", 0.6667, 0.3333, 0.4517], ["Ga", 0.8333, 0.6667, 0.4517], ["Ga", 0.8333, 0.1667, 0.4517], ["N", 0.1667, 0.6667, 0.4391], ["N", 0.3333, 1.0, 0.4391], ["N", 0.1667, 0.1667, 0.4391], ["N", 0.3333, 0.5, 0.4391], ["N", 0.5, 0.8333, 0.4391], ["N", 0.5, 0.3333, 0.4391], ["N", 0.6667, 0.6667, 0.4391], ["N", 0.8333, 1.0, 0.4391], ["N", 0.6667, 0.1667, 0.4391], ["N", 0.8333, 0.5, 0.4391], ["N", 0.0, 0.8333, 0.4391], ["N", 1.0, 0.3333, 0.4391], ["Ga", 0.1667, 0.6667, 0.4004], ["Ga", 0.3333, 1.0, 0.4004], ["Ga", 0.1667, 0.1667, 0.4004], ["Ga", 0.3333, 0.5, 0.4004], ["Ga", 0.5, 0.8333, 0.4004], ["Ga", 0.5, 0.3333, 0.4004], ["Ga", 0.6667, 0.6667, 0.4004], ["Ga", 0.8333, 1.0, 0.4004], ["Ga", 0.6667, 0.1667, 0.4004], ["Ga", 0.8333, 0.5, 0.4004], ["Ga", 0.0, 0.8333, 0.4004], ["Ga", 1.0, 0.3333, 0.4004], ["N", 0.0, 0.5, 0.3878], ["N", 0.1667, 0.8333, 0.3878], ["N", 0.0, 0.0, 0.3878], ["N", 0.1667, 0.3333, 0.3878], ["N", 0.3333, 0.6667, 0.3878], ["N", 0.3333, 0.1667, 0.3878], ["N", 0.5, 0.5, 0.3878], ["N", 0.6667, 0.8333, 0.3878], ["N", 0.5, 0.0, 0.3878], ["N", 0.6667, 0.3333, 0.3878], ["N", 0.8333, 0.6667, 0.3878], ["N", 0.8333, 0.1667, 0.3878], ["Ga", 0.0, 0.5, 0.3491], ["Ga", 0.1667, 0.8333, 0.3491], ["Ga", 0.0, 0.0, 0.3491], ["Ga", 0.1667, 0.3333, 0.3491], ["Ga", 0.3333, 0.6667, 0.3491], ["Ga", 0.3333, 0.1667, 0.3491], ["Ga", 0.5, 0.5, 0.3491], ["Ga", 0.6667, 0.8333, 0.3491], ["Ga", 0.5, 0.0, 0.3491], ["Ga", 0.6667, 0.3333, 0.3491], ["Ga", 0.8333, 0.6667, 0.3491], ["Ga", 0.8333, 0.1667, 0.3491], ["N", 0.1667, 0.6667, 0.3365], ["N", 0.3333, 1.0, 0.3365], ["N", 0.1667, 0.1667, 0.3365], ["N", 0.3333, 0.5, 0.3365], ["N", 0.5, 0.8333, 0.3365], ["N", 0.5, 0.3333, 0.3365], ["N", 0.6667, 0.6667, 0.3365], ["N", 0.8333, 1.0, 0.3365], ["N", 0.6667, 0.1667, 0.3365], ["N", 0.8333, 0.5, 0.3365], ["N", 0.0, 0.8333, 0.3365], ["N", 1.0, 0.3333, 0.3365], ["H", 0.3333, 1.0, 0.3163], ["H", 0.1667, 0.1667, 0.3163], ["H", 0.3333, 0.5, 0.3163], ["H", 0.5, 0.8333, 0.3163], ["H", 0.6667, 0.6667, 0.3163], ["H", 0.6667, 0.1667, 0.3163], ["H", 0.8333, 0.5, 0.3163], ["H", 0.0, 0.8333, 0.3163], ["H", 1.0, 0.3333, 0.3163], ["Ga", 0.0148, 0.5031, 0.9981], ["Ga", 0.1627, 0.8321, 0.0003], ["Ga", 0.0018, 0.0026, 1.0], ["Ga", 0.1649, 0.326, 0.0005], ["Ga", 0.338, 0.6849, 0.9979], ["Ga", 0.35, 0.1647, 0.0024], ["Ga", 0.4939, 0.4961, 0.9986], ["Ga", 0.6689, 0.8384, 0.9996], ["Ga", 0.4989, 0.0199, 0.0015], ["Ga", 0.6467, 0.3129, 0.9993], ["Ga", 0.8288, 0.6593, 0.9989], ["Ga", 0.8362, 0.1679, 0.9986], ["N", 0.1694, 0.6707, 0.0131], ["N", 0.3253, 0.9919, 0.0152], ["N", 0.1759, 0.1642, 0.0127], ["N", 0.3305, 0.507, 0.0105], ["N", 0.5047, 0.8467, 0.0114], ["N", 0.5012, 0.3403, 0.0148], ["N", 0.6642, 0.6663, 0.0115], ["N", 0.8351, 0.0021, 0.0126], ["N", 0.6755, 0.1683, 0.0144], ["N", 0.8311, 0.4902, 0.0089], ["N", 0.9933, 0.8289, 0.0119], ["N", 0.0017, 0.3325, 0.0124], ["Ga", 0.1674, 0.6672, 0.0511], ["Ga", 0.3319, 0.9984, 0.0527], ["Ga", 0.168, 0.1662, 0.0512], ["Ga", 0.3331, 0.5016, 0.05], ["Ga", 0.5005, 0.8352, 0.0506], ["Ga", 0.5006, 0.3351, 0.0523], ["Ga", 0.6662, 0.6664, 0.0505], ["Ga", 0.8332, 0.0007, 0.0509], ["Ga", 0.6687, 0.1671, 0.0519], ["Ga", 0.8329, 0.4977, 0.0497], ["Ga", 0.999, 0.8328, 0.0507], ["Ga", 0.9995, 0.3331, 0.0508], ["N", 0.0, 0.5, 0.064], ["N", 0.1667, 0.8333, 0.064], ["N", 0.0, 0.0, 0.064], ["N", 0.1667, 0.3333, 0.064], ["N", 0.3333, 0.6667, 0.064], ["N", 0.3333, 0.1667, 0.064], ["N", 0.5, 0.5, 0.064], ["N", 0.6667, 0.8333, 0.064], ["N", 0.5, 0.0, 0.064], ["N", 0.6667, 0.3333, 0.064], ["N", 0.8333, 0.6667, 0.064], ["N", 0.8333, 0.1667, 0.064], ["Ga", 0.0, 0.5, 0.1026], ["Ga", 0.1667, 0.8333, 0.1026], ["Ga", 0.0, 0.0, 0.1026], ["Ga", 0.1667, 0.3333, 0.1026], ["Ga", 0.3333, 0.6667, 0.1026], ["Ga", 0.3333, 0.1667, 0.1026], ["Ga", 0.5, 0.5, 0.1026], ["Ga", 0.6667, 0.8333, 0.1026], ["Ga", 0.5, 0.0, 0.1026], ["Ga", 0.6667, 0.3333, 0.1026], ["Ga", 0.8333, 0.6667, 0.1026], ["Ga", 0.8333, 0.1667, 0.1026], ["N", 0.1667, 0.6667, 0.1153], ["N", 0.3333, 1.0, 0.1153], ["N", 0.1667, 0.1667, 0.1153], ["N", 0.3333, 0.5, 0.1153], ["N", 0.5, 0.8333, 0.1153], ["N", 0.5, 0.3333, 0.1153], ["N", 0.6667, 0.6667, 0.1153], ["N", 0.8333, 1.0, 0.1153], ["N", 0.6667, 0.1667, 0.1153], ["N", 0.8333, 0.5, 0.1153], ["N", 0.0, 0.8333, 0.1153], ["N", 1.0, 0.3333, 0.1153], ["Ga", 0.1667, 0.6667, 0.1539], ["Ga", 0.3333, 1.0, 0.1539], ["Ga", 0.1667, 0.1667, 0.1539], ["Ga", 0.3333, 0.5, 0.1539], ["Ga", 0.5, 0.8333, 0.1539], ["Ga", 0.5, 0.3333, 0.1539], ["Ga", 0.6667, 0.6667, 0.1539], ["Ga", 0.8333, 1.0, 0.1539], ["Ga", 0.6667, 0.1667, 0.1539], ["Ga", 0.8333, 0.5, 0.1539], ["Ga", 0.0, 0.8333, 0.1539], ["Ga", 1.0, 0.3333, 0.1539], ["N", 0.0, 0.5, 0.1666], ["N", 0.1667, 0.8333, 0.1666], ["N", 0.0, 0.0, 0.1666], ["N", 0.1667, 0.3333, 0.1666], ["N", 0.3333, 0.6667, 0.1666], ["N", 0.3333, 0.1667, 0.1666], ["N", 0.5, 0.5, 0.1666], ["N", 0.6667, 0.8333, 0.1666], ["N", 0.5, 0.0, 0.1666], ["N", 0.6667, 0.3333, 0.1666], ["N", 0.8333, 0.6667, 0.1666], ["N", 0.8333, 0.1667, 0.1666], ["Ga", 0.0, 0.5, 0.2053], ["Ga", 0.1667, 0.8333, 0.2053], ["Ga", 0.0, 0.0, 0.2053], ["Ga", 0.1667, 0.3333, 0.2053], ["Ga", 0.3333, 0.6667, 0.2053], ["Ga", 0.3333, 0.1667, 0.2053], ["Ga", 0.5, 0.5, 0.2053], ["Ga", 0.6667, 0.8333, 0.2053], ["Ga", 0.5, 0.0, 0.2053], ["Ga", 0.6667, 0.3333, 0.2053], ["Ga", 0.8333, 0.6667, 0.2053], ["Ga", 0.8333, 0.1667, 0.2053], ["N", 0.1667, 0.6667, 0.2179], ["N", 0.3333, 1.0, 0.2179], ["N", 0.1667, 0.1667, 0.2179], ["N", 0.3333, 0.5, 0.2179], ["N", 0.5, 0.8333, 0.2179], ["N", 0.5, 0.3333, 0.2179], ["N", 0.6667, 0.6667, 0.2179], ["N", 0.8333, 1.0, 0.2179], ["N", 0.6667, 0.1667, 0.2179], ["N", 0.8333, 0.5, 0.2179], ["N", 0.0, 0.8333, 0.2179], ["N", 1.0, 0.3333, 0.2179], ["H", 0.3333, 1.0, 0.2381], ["H", 0.1667, 0.1667, 0.2381], ["H", 0.3333, 0.5, 0.2381], ["H", 0.5, 0.8333, 0.2381], ["H", 0.6667, 0.6667, 0.2381], ["H", 0.6667, 0.1667, 0.2381], ["H", 0.8333, 0.5, 0.2381], ["H", 0.0, 0.8333, 0.2381], ["H", 1.0, 0.3333, 0.2381], ["O", 0.0719, 0.207, 0.8611], ["O", 0.1457, 0.2875, 0.9652], ["O", 0.9804, 0.4731, 0.5895], ["Zr", 0.5138, 0.1517, 0.6781], ["Sr", 0.4918, 0.1271, 0.8158], ["Sr", 0.5865, 0.9926, 0.9433], ["N", 0.2057, 0.4832, 0.7307], ["O", 0.3508, 0.1254, 0.773], ["Sr", 0.7438, 0.3027, 0.745], ["O", 0.5738, 0.3413, 0.6637], ["O", 0.0986, 0.6693, 0.6945], ["N", 0.9911, 0.4424, 0.8626], ["Sr", 0.5522, 0.0212, 0.6112], ["Sr", 0.8603, 0.4305, 0.9402], ["N", 0.9199, 0.581, 0.8114], ["O", 0.0072, 0.3356, 0.8014], ["O", 0.1671, 0.3618, 0.5906], ["Sr", 0.2122, 0.3304, 0.8242], ["Zr", 0.642, 0.6505, 0.947], ["N", 0.4999, 0.1628, 0.9742], ["O", 0.1927, 0.7794, 0.7598], ["Zr", 0.205, 0.7363, 0.9359], ["O", 0.9177, 0.7398, 0.7426], ["N", 0.4127, 0.1853, 0.7069], ["Sr", 0.7676, 0.8549, 0.6077], ["O", 0.2002, 0.1886, 0.6333], ["O", 0.9486, 0.0058, 0.9114], ["Sr", 0.2777, 0.4971, 0.9452], ["Sr", 0.1842, 0.9707, 0.6189], ["Sr", 0.7618, 0.9717, 0.7231], ["O", 0.8145, 0.6877, 0.5883], ["O", 0.6889, 0.3809, 0.5943], ["O", 0.6426, 0.0659, 0.8947], ["Zr", 0.4423, 0.0004, 0.8811], ["N", 0.3138, 0.9123, 0.9127], ["O", 0.9922, 0.0157, 0.9645], ["Sr", 0.3722, 0.2371, 0.9411], ["Sr", 0.3408, 0.7986, 0.6726], ["Sr", 0.0189, 0.4755, 0.6633], ["N", 0.9106, 0.9639, 0.6849], ["O", 0.1917, 0.2772, 0.9143], ["O", 0.8098, 0.643, 0.9612], ["Sr", 0.9089, 0.7314, 0.6907], ["Zr", 0.7933, 0.2758, 0.8819], ["Sr", 0.1541, 0.0639, 0.8804], ["N", 0.6456, 0.4264, 0.77], ["O", 0.3992, 0.0159, 0.6491], ["O", 0.617, 0.7338, 0.7389], ["O", 0.0705, 0.5297, 0.9629], ["Zr", 0.4232, 0.3257, 0.7722], ["N", 0.8198, 0.1074, 0.5978], ["O", 0.1635, 0.8413, 0.9642], ["O", 0.0184, 0.0155, 0.5929], ["Zr", 0.4158, 0.6002, 0.7217], ["Zr", 0.997, 0.6936, 0.7767], ["O", 0.713, 0.6284, 0.8421], ["O", 0.0163, 0.6632, 0.9156], ["Sr", 0.4552, 0.6034, 0.6408], ["O", 0.8465, 0.9407, 0.8272], ["O", 0.0999, 0.7588, 0.5913], ["O", 0.3731, 0.7663, 0.7188], ["O", 0.376, 0.1233, 0.5899], ["Zr", 0.9919, 0.163, 0.9379], ["Zr", 0.7041, 0.6164, 0.7493], ["O", 0.7757, 0.6937, 0.7877], ["Sr", 0.7754, 0.0472, 0.6614], ["Zr", 0.9006, 0.3929, 0.8272], ["Zr", 0.1267, 0.3752, 0.8855], ["Sr", 0.1352, 0.1858, 0.6793], ["O", 0.0013, 0.8277, 0.8604], ["O", 0.2383, 0.5889, 0.9046], ["O", 0.717, 0.5201, 0.7132], ["O", 0.7788, 0.1814, 0.8433], ["Sr", 0.7965, 0.0777, 0.7975], ["Zr", 0.1543, 0.6374, 0.7302], ["Zr", 0.5204, 0.4062, 0.6996], ["O", 0.4934, 0.5354, 0.5948], ["O", 0.9863, 0.5, 0.7544], ["O", 0.3219, 0.4569, 0.8637], ["Sr", 0.8357, 0.0233, 0.8706], ["O", 0.5851, 0.852, 0.6371], ["N", 0.4404, 0.5263, 0.6867], ["O", 0.3928, 0.8384, 0.8576], ["O", 0.4681, 0.4562, 0.7383], ["O", 0.6293, 0.6486, 0.9077], ["O", 0.2433, 0.6073, 0.6452], ["O", 0.2233, 0.2992, 0.7753], ["O", 0.4607, 0.3741, 0.8115], ["Sr", 0.2172, 0.6153, 0.6011], ["O", 0.9949, 0.2524, 0.6489], ["O", 0.8263, 0.1677, 0.9616], ["N", 0.9385, 0.1552, 0.752], ["O", 0.6511, 0.1062, 0.6959], ["O", 0.4031, 0.8348, 0.5797], ["Sr", 0.5113, 0.3824, 0.8641], ["O", 0.3577, 0.7348, 0.9614], ["Zr", 0.9004, 0.8008, 0.8258], ["Sr", 0.4652, 0.3223, 0.6176], ["Sr", 0.0979, 0.0372, 0.7611], ["Zr", 0.0743, 0.3466, 0.7617], ["O", 0.6571, 0.8245, 0.9625], ["Sr", 0.4176, 0.9859, 0.7461], ["Zr", 0.0434, 0.2026, 0.6133], ["O", 0.9102, 0.5962, 0.6419], ["O", 0.0519, 0.8747, 0.7964], ["Zr", 0.6931, 0.5019, 0.8091], ["O", 0.7097, 0.384, 0.8973], ["O", 0.62, 0.0983, 0.7733], ["O", 0.6894, 0.3507, 0.8323], ["Sr", 0.4584, 0.6817, 0.8788], ["Sr", 0.1427, 0.7029, 0.8702], ["N", 0.4842, 0.4756, 0.961], ["Sr", 0.9885, 0.8485, 0.938], ["Sr", 0.8187, 0.6295, 0.8856], ["N", 0.3932, 0.1316, 0.8627], ["Zr", 0.8778, 0.564, 0.6046], ["N", 0.9317, 0.274, 0.9085]]}, "definitions": "The barrier for holes is the channel's valence edge less the insulator's, and that for electrons is the insulator's conduction edge less the channel's. By our own rule, the glass's valence edge passes over one filled level for every 20 anions, which in oxides usually puts it 0.2 to 0.7 eV under the highest, and with nitrogen can put it further. Its conduction edge passes over up to as many empty levels that are spread over fewer than ten atoms.", "run_times": ["r²SCAN and HSE06 on the channel's crystal (4 atoms): 11 s on 16 vCPUs (Intel Xeon).", "melt, quench and vibrations of the glass with PET-MAD, 6 runs (102 atoms): 795 to 1,786 s each on 4 vCPUs (AMD EPYC, Intel Xeon).", "r²SCAN relaxation of the glass in the DFT code, 6 runs (102 atoms): 245 to 1,471 s each on 16 vCPUs (AMD EPYC, Intel Xeon).", "levels of the glass in the DFT code, once with HSE06 and twice with dielectric-dependent PBE0, 6 runs (102 atoms): 294 to 560 s each on 16 vCPUs (AMD EPYC, Intel Xeon).", "melt and quench of the insulator on the channel with PET-MAD, 10 runs (285 atoms): 606 to 1,648 s each on 16 vCPUs (AMD EPYC, Intel Xeon).", "r²SCAN relaxation of the stack in the DFT code, 10 runs (375 atoms): 519 to 2,625 s each on 16 vCPUs (AMD EPYC, Intel Xeon)."]}